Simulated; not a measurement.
{"formula": "CdSnSBr2", "space_group": "Cmcm", "property": "relaxed structure and formation energy", "method": {"name": "r²SCAN+rVV10", "program": "dft", "known_error": "On layered crystals in our tests, it missed measured formation enthalpies by 0.08 eV per atom and volumes by 1.9% on average. Its competing phases and elements may have used any of our builds. Put on one zero, their energies agreed within 0.13 meV per atom in nine of ten, but about one magnetic run in fifty ended in another state."}, "notes": ["A learned potential took the relaxation's first steps, and DFT finished it. No distortion of lower symmetry was looked for, except any that an order of spins or orbitals brings, so the crystal may be unstable against one.", "The values with spin–orbit coupling rest on a further run, with no atom moved. All the others leave it out.", "The hull is built from a list of measured and predicted phases of these elements, in the same method. Most of those were relaxed by a learned potential and then loosely by DFT, which in a few left the potential's cell as it was.", "Our list of phases has no other structure of this formula, so none was compared.", "The gap in r²SCAN+rVV10 is typically 20 to 30% too narrow, by our tests."], "structure": {"cell": {"a": 4.044, "b": 13.857, "c": 9.66}, "sites": [["Cd", "4a", 0, 0, 0], ["Sn", "4c", 0, 0.3075, 0.25], ["S", "4c", 0, 0.9326, 0.25], ["Br", "8f", 0, 0.3612, 0.5533]], "relaxed_in": "r²SCAN+rVV10", "before_relaxation": {"source": "a calculated one from the Open Quantum Materials Database", "space_group": "Cmcm", "cell": {"a": 4.137, "b": 14.044, "c": 9.651}, "sites": [["Cd", "4a", 0, 0, 0], ["Sn", "4c", 0, 0.3057, 0.25], ["S", "4c", 0, 0.9298, 0.25], ["Br", "8f", 0, 0.3607, 0.554]]}}, "values": {"formation_energy_eV_per_atom": -0.842, "energy_above_hull_meV_per_atom": 0, "cohesive_energy_eV_per_atom": 3.01, "band_gap_eV": 2.49, "gap_is_direct": false, "least_direct_gap_eV": 2.59, "density_g_per_cm3": 5.19, "volume_Å3_per_atom": 27.07, "magnetic_order": "none", "formation_energy_with_spin_orbit_eV_per_atom": -0.835, "band_gap_with_spin_orbit_eV": 2.48, "least_direct_gap_with_spin_orbit_eV": 2.58, "dimensions_of_bonding": 2, "is_polar": false, "nearest_neighbours_Å": {"Cd–S": 2.59, "Sn–S": 2.66, "Cd–Br": 2.84}, "neighbours": {"Cd": "2 S at 2.59 Å and 4 Br at 2.84 Å [CdS₂Br₄ octahedron, angles 86 to 94°]", "Sn": "2 S at 2.66 Å (99° apart) and 2 Br at 3.02 Å [SnS₂Br₂, all to one side, with angles of 81, 99 and 151°]", "S": "2 Cd at 2.59 Å and 2 Sn at 2.66 Å", "Br": "2 Cd at 2.84 Å and 1 Sn at 3.02 Å"}, "lowest_mixture_of_other_formulas": [{"formula": "CdBr2", "space_group": "P6_3mc", "share_of_atoms": 0.6, "formation_energy_eV_per_atom": -1.048, "structure_is_from": "the Materials Project"}, {"formula": "SnS", "space_group": "Pnma", "share_of_atoms": 0.4, "formation_energy_eV_per_atom": -0.522, "structure_is_from": "the Materials Project"}], "energy_above_that_mixture_meV_per_atom": -5}, "measured": ["Measured on CdSnSBr2 (orthorhombic): band gap 2.72 eV.", "Measured on CdSnSBr2 (orthorhombic): density 5.227 g/cm³ (calculated from X-ray cell)."], "notes_on_the_results": {"notes": ["Through its 2 S and 4 Br, Cd shares edges with 2 Cd and 4 Sn, and corners with 2 Cd (Cd–S–Cd 138°). Through its 2 S and 2 Br, Sn shares edges with 4 Cd, and corners with 2 Sn (Sn–S–Sn 99°).", "The strongest bonds, judged by their lengths, form layers, and the shortest contact between those is Sn–Br at 3.63 Å.", "The formation energy is relative to hcp Cd, grey Sn, orthorhombic S₈ and solid Br₂.", "No moments survive from a start with parallel spins.", "The band gap is indirect, from a point near k = (0, 1, 0.42) to Γ. The least direct gap lies at Γ. Here k is in the reciprocal axes of the conventional cell."]}, "run_times": {"relaxation_and_ground_state": ["The learned potential PET-MAD, first guess at the structure, which DFT may not use (10 atoms): 15 s on 4 vCPUs (AMD EPYC).", "r²SCAN+rVV10 single point, 2 runs (10 atoms): 8 s (24 k-points) and 15 s (48 k-points, spin-polarised) on 4 vCPUs (Intel Xeon).", "r²SCAN+rVV10 relaxation (10 atoms, 48 k-points, 9 steps): 38 s on 4 vCPUs (Intel Xeon).", "r²SCAN+rVV10 relaxation (10 atoms, 144 k-points, 2 steps): 7 s on 16 vCPUs (AMD EPYC).", "r²SCAN+rVV10 single point with band energies (10 atoms, 48 k-points, bands at 63 k-points): 9 s on 16 vCPUs (Intel Xeon).", "r²SCAN+rVV10 single point with band energies, 2 runs (10 atoms, 48 k-points, bands at 8 k-points): 10 to 22 s each on 4 vCPUs (Intel Xeon).", "r²SCAN+rVV10+SOC single point with band energies (10 atoms, 24 k-points, bands at 13 k-points): 11 s on 16 vCPUs (Intel Xeon).", "Together these used 14 vCPU-minutes."]}}